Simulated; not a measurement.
{"material": "amorphous SiO₂/largely crystalline HfO₂ with an oxide layer of 50% Tb and 50% Ti", "family": "dipole layers between amorphous silica and largely crystalline hafnia", "design": {"dopant": "Tb", "codopant": "Ti", "share": 50}, "added_cations_1e14_per_cm2": {"Tb": 3.63, "Ti": 3.63}, "method": "Learned potentials made this structure. NEP89 quenched the two films, and PET-MAD relaxed them, and then, with every mass set to 25 u, melted the middle of the stack at 5000 K, held it at 3200 K for 4.5 ps, cooled it to 1400 K in 9 ps and then to 100 K, and relaxed it. r²SCAN in our DFT code at 500 eV (PAW, Γ point, dipole correction) then relaxed it for up to 12 steps, towards 0.12 eV/Å. Atoms tagged 0 stayed where the potentials put them, and those tagged 2 moved as one body. The undoped stacks' and crystalline oxides' values were calculated beforehand in our DFT code, with the same PAW files. A threshold shift is the vacuum step of a blank, which is the same stack with a layer of HfO₂, less this stack's. The learned potential is poor for open 4f shells, so it melted Y in place of Tb, and only the DFT relaxation tells the two apart. There Tb is trivalent, with its 4f electrons held in the core, so their levels are left out of the gap.", "check_against_measurements": "This method missed its check: for six elements, differences between mean shifts were 0.32 V off, where 0.25 was allowed and predicting no change gives 0.44. That supports a large change's direction, and not its size. The other quantities are unchecked. No measured shift was compared for Tb. Measured with Ti alone, in other stacks: about +0.25 V for 1 nm of its oxide (Maeng et al., Applied Physics Letters 96, 082905, 2010).", "limits": "There is no silicon channel, gate metal or fixed charge, and the layer was put at the interface by hand. The potentials have no explicit long-range electrostatics. PET-MAD's energies favour large dipoles more than r²SCAN's do, so it probably exaggerates differences between layers. The slab's free faces can set its gap. The melt's height is fixed by an assumed volume for each oxide, which the added thickness mostly repeats.", "note": "This is one small glass. Its step scatters from glass to glass by 0.6 to 1.2 V, depending on the layer, so only the mean of many is a prediction. A state's shares are as our DFT code divides it among the atoms, and another division would give other shares.", "caution": "Some of these results are doubtful; see the notes after them.", "zero_of_the_shifts": "The blank only adds HfO₂ to HfO₂, which should shift nothing, yet its vacuum step lies 0.26 ± 0.05 V from that of the stack with no layer, for an unknown cause. So the zero of these shifts is unsure by about that much, and those from the blank were mostly more negative than the measured ones. This layer's mean shift is negative from the blank and positive from the stack with no layer, so the calculation doesn't show which way it moves a threshold.", "threshold_shift_of_all_cells_V": {"mean": -0.234, "standard_error": 0.068, "cells": 128, "mean_from_the_stack_with_no_layer": 0.031}, "r2SCAN": {"vacuum_step_hafnia_less_silica_eV": -2.35, "slab_gap_eV": 3.044, "highest_filled_state_shares": {"Si": 0.03, "O": 0.96, "Hf": 0.0, "Tb": 0.01, "Ti": 0.01}, "lowest_empty_state_shares": {"Si": 0.0, "O": 0.19, "Hf": 0.03, "Tb": 0.01, "Ti": 0.77}, "threshold_shift_V": 0.566, "largest_force_left_eV_per_angstrom": 0.087, "dopants": {"Tb": {"effective_coordination_number": 5.69, "oxygen_bond_angstrom": 2.311, "share_of_its_oxygens_on_Si": 0.56, "share_of_its_oxygens_on_Hf": 0.64}, "Ti": {"effective_coordination_number": 4.22, "oxygen_bond_angstrom": 1.873, "share_of_its_oxygens_on_Si": 0.28, "share_of_its_oxygens_on_Hf": 0.72}}, "Si_O_Si_bridges": 40, "oxygens_on_one_Si": 16, "O_O_bonds": 0}, "structure_from_the_learned_potentials": {"cell_angstrom": [10.5, 10.5, 29.0], "elements": "Si Si Si O O Si O Si O O O O O Si O Si O Si O O O Si O O Si O O O O O Si Si Si O Si Si O Si O O O O Si O Si O O O O O Si Si O O O Si Si O O O Si O O Si O O O O O O O O O O Hf O Hf Hf Hf O O Hf O O O O O O Hf Hf O Hf Hf O O Hf Hf O O Hf Hf Hf O O O Hf O Hf O Hf Hf O O O O O Hf O O Hf O O O O O O O O O O Hf O O O O O Hf O O Hf O O O Hf Tb Tb O O O Tb Ti O Ti O O Ti O O O O O Tb O O Ti O", "tags": "0111111110000101010111011111001000110011111001111100000000010000100101112111222211211221122121221212212121112212111211221111212112112221212222211111111111111111111111", "positions_angstrom": [[6.223, 4.49, 6.493], [6.094, 4.24, 9.593], [8.503, 2.782, 10.588], [2.926, 4.882, 10.236], [1.696, 3.651, 14.138], [1.538, 5.676, 10.528], [0.682, 5.24, 9.247], [2.203, 4.954, 13.265], [1.114, 5.128, 12.032], [4.187, 0.811, 5.842], [7.568, 8.087, 5.944], [6.368, 3.982, 8.021], [7.666, 4.291, 5.745], [7.549, 7.23, 11.862], [9.73, 7.758, 7.425], [3.608, 3.743, 11.187], [4.166, 2.169, 8.036], [7.548, 7.034, 14.599], [9.373, 4.705, 7.679], [1.584, 0.584, 13.396], [9.835, 3.421, 17.72], [9.211, 2.23, 16.756], [4.89, 8.663, 6.297], [2.376, 6.218, 14.209], [8.961, 9.78, 11.795], [5.599, 5.774, 9.644], [8.012, 6.697, 10.368], [7.646, 10.278, 10.949], [3.679, 10.112, 8.136], [10.27, 10.38, 7.153], [7.516, 0.185, 9.33], [9.988, 9.17, 8.167], [6.169, 7.696, 6.753], [6.127, 0.39, 8.318], [6.498, 7.086, 9.775], [5.423, 6.332, 16.452], [9.416, 6.224, 5.396], [9.2, 7.764, 5.89], [9.959, 3.231, 10.045], [8.557, 8.341, 12.425], [2.798, 2.356, 11.505], [4.447, 0.062, 13.227], [1.225, 8.872, 10.391], [8.571, 9.499, 8.844], [10.389, 3.931, 8.692], [6.122, 7.806, 11.223], [8.077, 1.691, 9.431], [7.454, 3.993, 10.408], [1.524, 7.292, 10.653], [9.331, 0.1, 13.138], [9.216, 4.729, 6.049], [3.746, 9.859, 6.516], [6.428, 7.874, 8.376], [5.076, 3.48, 5.887], [2.205, 9.547, 5.975], [0.645, 10.102, 5.82], [0.906, 2.618, 6.15], [0.977, 9.071, 8.787], [0.717, 1.18, 5.348], [4.994, 3.396, 10.431], [3.995, 2.358, 6.416], [5.842, 6.102, 6.455], [2.51, 2.918, 6.024], [4.596, 0.791, 8.799], [4.522, 0.71, 10.396], [0.59, 2.769, 7.77], [10.373, 3.712, 5.473], [2.406, 9.733, 11.038], [10.183, 8.895, 5.124], [2.981, 9.119, 14.988], [6.816, 5.994, 15.691], [6.68, 8.418, 14.44], [9.613, 4.698, 22.053], [7.961, 3.336, 19.767], [5.048, 9.566, 14.858], [4.621, 0.138, 16.518], [0.864, 0.564, 22.346], [6.113, 8.472, 23.443], [2.609, 3.225, 23.446], [6.113, 9.946, 22.054], [5.88, 6.261, 18.05], [9.681, 2.272, 19.748], [6.112, 1.973, 21.861], [0.693, 0.828, 20.083], [6.843, 0.375, 15.364], [4.361, 1.929, 23.818], [0.863, 1.934, 23.819], [4.431, 0.825, 20.131], [6.106, 2.338, 19.792], [9.613, 3.227, 23.446], [2.614, 9.948, 22.06], [9.605, 7.378, 19.733], [6.11, 3.224, 23.445], [9.828, 6.001, 18.195], [0.863, 7.182, 23.819], [9.616, 8.476, 23.448], [4.322, 10.07, 18.46], [2.613, 1.976, 21.86], [9.782, 1.705, 15.369], [4.363, 0.562, 22.345], [4.36, 5.81, 22.339], [7.825, 10.019, 18.765], [6.116, 7.222, 21.856], [4.416, 6.08, 20.223], [7.859, 1.929, 23.817], [0.862, 9.945, 18.283], [4.716, 7.701, 16.046], [2.576, 2.181, 19.722], [7.864, 7.179, 23.812], [0.862, 5.815, 22.343], [6.117, 7.496, 19.774], [0.859, 4.376, 23.872], [7.451, 6.25, 13.155], [1.348, 4.89, 16.562], [4.271, 3.345, 20.138], [4.361, 4.37, 23.867], [2.535, 7.483, 19.776], [0.842, 6.116, 20.219], [9.619, 1.978, 21.862], [2.614, 8.474, 23.446], [3.664, 4.515, 12.637], [2.186, 1.621, 15.92], [4.3, 8.572, 19.893], [7.851, 8.613, 20.186], [7.861, 4.371, 23.868], [7.806, 6.117, 20.027], [9.615, 9.948, 22.059], [0.836, 8.624, 19.844], [7.919, 0.86, 20.25], [6.112, 4.696, 22.054], [4.268, 4.766, 18.663], [9.444, 8.922, 18.226], [4.364, 7.177, 23.812], [2.612, 7.225, 21.859], [9.624, 7.228, 21.86], [2.857, 3.398, 18.024], [7.862, 5.81, 22.341], [2.543, 6.081, 18.343], [2.61, 4.698, 22.057], [7.863, 0.56, 22.346], [4.365, 9.619, 23.87], [7.861, 9.62, 23.871], [0.865, 9.624, 23.876], [2.84, 3.435, 15.901], [8.822, 9.73, 15.021], [2.496, 7.138, 16.076], [4.204, 5.245, 16.445], [5.895, 3.671, 18.243], [10.326, 9.491, 10.98], [0.02, 2.14, 13.304], [3.363, 0.563, 11.829], [9.35, 1.02, 17.952], [1.866, 0.051, 15.081], [0.876, 3.432, 19.711], [7.679, 2.741, 16.597], [0.851, 4.912, 18.284], [0.527, 9.781, 16.166], [8.791, 2.428, 12.101], [6.195, 8.952, 18.272], [2.541, 0.687, 18.391], [6.24, 1.004, 18.246], [7.863, 4.753, 18.085], [4.765, 2.705, 15.668], [8.938, 7.549, 15.177], [6.011, 1.669, 16.381], [2.554, 8.73, 17.97]]}, "structure_after_r2SCAN": {"cell_angstrom": [10.5, 10.5, 29.0], "elements": "Si Si Si O O Si O Si O O O O O Si O Si O Si O O O Si O O Si O O O O O Si Si Si O Si Si O Si O O O O Si O Si O O O O O Si Si O O O Si Si O O O Si O O Si O O O O O O O O O O Hf O Hf Hf Hf O O Hf O O O O O O Hf Hf O Hf Hf O O Hf Hf O O Hf Hf Hf O O O Hf O Hf O Hf Hf O O O O O Hf O O Hf O O O O O O O O O O Hf O O O O O Hf O O Hf O O O Hf Tb Tb O O O Tb Ti O Ti O O Ti O O O O O Tb O O Ti O", "tags": "0111111110000101010111011111001000110011111001111100000000010000100101112111222211211221122121221212212121112212111211221111212112112221212222211111111111111111111111", "positions_angstrom": [[6.223, 4.49, 6.493], [6.075, 4.266, 9.581], [8.464, 2.803, 10.516], [2.955, 4.904, 10.199], [1.452, 3.699, 14.028], [1.555, 5.684, 10.442], [0.722, 5.241, 9.161], [2.039, 4.973, 13.167], [1.027, 5.118, 11.891], [4.187, 0.811, 5.842], [7.568, 8.087, 5.944], [6.368, 3.982, 8.021], [7.666, 4.291, 5.745], [7.319, 7.285, 11.932], [9.73, 7.758, 7.425], [3.596, 3.777, 11.182], [4.166, 2.169, 8.036], [7.124, 6.942, 14.647], [9.373, 4.705, 7.679], [1.343, 0.652, 13.322], [9.246, 3.482, 17.649], [8.642, 2.276, 16.689], [4.89, 8.663, 6.297], [2.099, 6.255, 14.093], [8.865, 9.739, 11.812], [5.559, 5.789, 9.63], [7.904, 6.785, 10.478], [7.604, 10.266, 10.914], [3.679, 10.112, 8.136], [10.27, 10.38, 7.153], [7.514, 0.188, 9.299], [9.988, 9.17, 8.167], [6.169, 7.696, 6.753], [6.127, 0.39, 8.318], [6.418, 7.121, 9.787], [4.881, 6.294, 16.388], [9.416, 6.224, 5.396], [9.2, 7.764, 5.89], [9.948, 3.254, 10.058], [8.273, 8.416, 12.592], [2.779, 2.393, 11.463], [4.221, 0.06, 13.227], [1.165, 8.837, 10.392], [8.571, 9.499, 8.844], [10.389, 3.931, 8.692], [5.935, 7.848, 11.205], [8.081, 1.695, 9.374], [7.466, 4.052, 10.346], [1.59, 7.29, 10.609], [9.206, 0.091, 13.145], [9.216, 4.729, 6.049], [3.746, 9.859, 6.516], [6.428, 7.874, 8.376], [5.076, 3.48, 5.887], [2.205, 9.547, 5.975], [0.645, 10.102, 5.82], [0.906, 2.618, 6.15], [0.977, 9.071, 8.787], [0.717, 1.18, 5.348], [5.012, 3.427, 10.481], [3.995, 2.358, 6.416], [5.842, 6.102, 6.455], [2.51, 2.918, 6.024], [4.596, 0.791, 8.799], [4.505, 0.706, 10.397], [0.59, 2.769, 7.77], [10.373, 3.712, 5.473], [2.271, 9.791, 11.038], [10.183, 8.895, 5.124], [2.543, 9.093, 14.868], [6.297, 5.91, 15.678], [6.274, 8.332, 14.478], [8.997, 4.765, 21.963], [7.374, 3.376, 19.692], [4.624, 9.491, 14.836], [4.077, 0.124, 16.42], [0.248, 0.63, 22.256], [5.497, 8.539, 23.353], [1.993, 3.292, 23.355], [5.497, 10.012, 21.964], [5.291, 6.295, 17.991], [9.097, 2.323, 19.664], [5.497, 2.04, 21.77], [0.1, 0.886, 20.009], [6.404, 0.284, 15.401], [3.745, 1.996, 23.728], [0.247, 2.001, 23.728], [3.824, 0.88, 20.04], [5.516, 2.388, 19.708], [8.997, 3.294, 23.355], [1.998, 10.015, 21.97], [9.014, 7.435, 19.628], [5.494, 3.291, 23.355], [9.254, 6.062, 18.105], [0.247, 7.248, 23.729], [9.0, 8.543, 23.357], [3.716, 10.103, 18.378], [1.997, 2.043, 21.77], [9.28, 1.816, 15.324], [3.747, 0.629, 22.255], [3.745, 5.877, 22.248], [7.229, 10.064, 18.65], [5.5, 7.289, 21.766], [3.804, 6.146, 20.145], [7.243, 1.996, 23.726], [0.283, 9.979, 18.146], [4.205, 7.667, 15.97], [1.977, 2.219, 19.638], [7.248, 7.246, 23.722], [0.246, 5.882, 22.252], [5.521, 7.554, 19.686], [0.243, 4.443, 23.782], [7.134, 6.241, 13.164], [0.784, 4.907, 16.448], [3.665, 3.4, 20.09], [3.746, 4.437, 23.776], [1.938, 7.526, 19.679], [0.237, 6.184, 20.144], [9.003, 2.045, 21.772], [1.998, 8.541, 23.355], [3.542, 4.547, 12.64], [1.614, 1.641, 15.846], [3.699, 8.631, 19.823], [7.263, 8.668, 20.073], [7.245, 4.438, 23.778], [7.21, 6.171, 19.943], [8.999, 10.015, 21.968], [0.242, 8.678, 19.717], [7.307, 0.899, 20.151], [5.496, 4.762, 21.963], [3.669, 4.803, 18.618], [8.85, 8.973, 18.097], [3.748, 7.244, 23.722], [1.996, 7.292, 21.768], [9.008, 7.294, 21.769], [2.278, 3.425, 17.962], [7.246, 5.877, 22.251], [1.949, 6.111, 18.258], [1.994, 4.765, 21.967], [7.247, 0.627, 22.255], [3.749, 9.686, 23.78], [7.246, 9.687, 23.781], [0.249, 9.691, 23.785], [2.359, 3.414, 15.856], [8.397, 9.621, 14.932], [1.955, 7.143, 15.977], [3.654, 5.226, 16.392], [5.304, 3.729, 18.204], [10.213, 9.262, 11.049], [-0.271, 2.189, 13.362], [3.274, 0.608, 11.759], [8.788, 1.063, 17.869], [1.458, 0.04, 14.972], [0.289, 3.488, 19.624], [7.099, 2.752, 16.549], [0.256, 4.94, 18.158], [0.04, 9.762, 16.032], [8.618, 2.405, 12.031], [5.587, 8.998, 18.194], [1.941, 0.724, 18.305], [5.634, 1.051, 18.166], [7.278, 4.798, 17.999], [4.248, 2.679, 15.605], [8.501, 7.425, 15.273], [5.494, 1.625, 16.297], [1.995, 8.767, 17.874]]}, "notes_on_the_results": {"known_limit": "Where our DFT code holds a lanthanide's 4f shell in the core, it uses pslibrary's PAW files with an added f projector. That projector was set by agreement with VASP, so a repeat in VASP isn't wholly independent. "}, "run_times": ["melt and quench of 2 cells with the learned potential PET-MAD, 64 runs (166 atoms): 2,041 to 7,983 s each on 4 vCPUs (AMD EPYC, Intel Xeon).", "r²SCAN relaxation in our DFT code, 128 runs (166 atoms): 125 to 1,268 s each on 16 vCPUs (AMD EPYC, Intel Xeon).", "HSE06 single point in our DFT code, 4 runs (166 atoms): 578 to 921 s each on 16 vCPUs (AMD EPYC, Intel Xeon)."]}